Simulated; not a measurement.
{"formula": "C11H12O4", "space_group": "P-1", "property": "orbital make-up of the electronic states", "method": {"name": "r²SCAN+rVV10, with Löwdin's projections of the states", "program": "our DFT code", "known_error": "In our tests on 61 crystals, our DFT code and VASP agreed within 0.05 eV on a centre and 1 point on a share nine times in ten, but another choice of orbitals often changes a share by 10 to 60% of itself, and typically moves a centre by 0.1 eV, or by 0.3 for an early metal's d and 0.7 for a metal's p."}, "notes": ["Our DFT code projects the states on free atoms' orbitals, made orthogonal by Löwdin's method, and our own script averages over energy, so counts and shares are approximate.", "A shell's centre is the mean energy of the middle 80% of its filled states, over all its element's atoms, and its marks are the means around their 10% and 90% points. Its count includes its share of the bonds, so a formally empty shell has one too.", "What a shell has below the lowest energy that is counted, as in the 2s bands of N, O and F, is left out, so its count can be short.", "Energies are from the valence-band top, and states are counted down to −12 eV. A shell may have gaps between its marks, so its centre is a mean and needn't be a level. Weight in a distant band can pull a mark far out, and the centre too.", "The shares of the highest filled and the lowest empty state are means over any states that are degenerate with them. Those within 0.3 eV can differ, since a flatter band nearby can outweigh that state.", "The rest of the states lies in shells that aren't named, such as most elements' outer s, or in no orbital, as between the atoms.", "The remaining notes are on the crystal's structure and ground state.", "In a crystal of molecules, the gap in r²SCAN+rVV10 was typically 35 to 45% narrower than by G₀W₀ in our tests."], "values": {"filled_shells": {"C 2p": {"electrons_per_atom": 2.7, "centre_eV": -5.33, "lower_mark_eV": -9.4, "upper_mark_eV": -1.9}, "H 1s": {"electrons_per_atom": 0.7, "centre_eV": -5.35, "lower_mark_eV": -9.6, "upper_mark_eV": -2.3}, "O 2p": {"electrons_per_atom": 4.4, "centre_eV": -4.31, "lower_mark_eV": -8.9, "upper_mark_eV": -1.3}}, "shares_within_0.3_eV_of_the_valence_band_top_percent": {"C 2p": 67, "O 2p": 25, "H 1s": 6, "the rest": 1}, "shares_within_0.3_eV_of_the_conduction_band_bottom_percent": {"C 2p": 69, "O 2p": 21, "H 1s": 6, "the rest": 4}, "shares_of_the_highest_filled_state_percent": {"C 2p": 68, "O 2p": 24, "H 1s": 7, "the rest": 1}, "shares_of_the_lowest_empty_state_percent": {"C 2p": 70, "O 2p": 19, "H 1s": 8, "the rest": 4}}, "structure": {"cell": {"a": 6.976, "b": 8.749, "c": 9.176, "alpha": 110.34, "beta": 102.66, "gamma": 107.22}, "sites": [["C", "2i", 0.0458, 0.4438, 0.1997], ["C", "2i", 0.0623, 0.7967, 0.0875], ["C", "2i", 0.1168, 0.6753, 0.9586], ["C", "2i", 0.2107, 0.4527, 0.7101], ["C", "2i", 0.2307, 0.3271, 0.5632], ["C", "2i", 0.2651, 0.9421, 0.2315], ["C", "2i", 0.3186, 0.674, 0.9886], ["C", "2i", 0.3671, 0.5615, 0.8612], ["C", "2i", 0.3826, 0.8304, 0.6757], ["C", "2i", 0.3892, 0.0966, 0.2], ["C", "2i", 0.4403, 0.8805, 0.2798], ["H", "2i", 0.0303, 0.1436, 0.969], ["H", "2i", 0.0453, 0.2797, 0.8683], ["H", "2i", 0.1239, 0.1901, 0.5291], ["H", "2i", 0.1836, 0.3552, 0.4567], ["H", "2i", 0.2279, 0.9943, 0.3436], ["H", "2i", 0.2589, 0.8036, 0.7296], ["H", "2i", 0.3237, 0.1977, 0.22], ["H", "2i", 0.3446, 0.7106, 0.5639], ["H", "2i", 0.3965, 0.3413, 0.5908], ["H", "2i", 0.3843, 0.0463, 0.0714], ["H", "2i", 0.4107, 0.7977, 0.3446], ["H", "2i", 0.5271, 0.5645, 0.883], ["O", "2i", 0.0098, 0.4482, 0.6799], ["O", "2i", 0.2336, 0.4624, 0.2437], ["O", "2i", 0.3734, 0.9679, 0.6227], ["O", "2i", 0.4819, 0.7777, 0.1341]], "relaxed_in": "r²SCAN+rVV10", "starting_structure": "a measured one from the Crystallography Open Database"}, "ground_state": {"method": "r²SCAN+rVV10", "program": "our DFT code", "energy_above_hull_meV_per_atom": 205, "magnetic_order": "none"}, "run_times": {"this_property": ["Our DFT code, r²SCAN+rVV10 single point with density of states (54 atoms, 48 k-points, 504-point k-mesh for the density of states): 3.0 min on 16 vCPUs (Intel Xeon)."]}}